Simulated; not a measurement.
{"formula": "KLaP4O12", "space_group": "P2_1", "property": "orbital make-up of the electronic states", "method": {"name": "r²SCAN, with Löwdin's projections of the states", "program": "our DFT code", "known_error": "In our tests on 61 crystals, our DFT code and VASP agreed within 0.05 eV on a centre and 1 point on a share nine times in ten, but another choice of orbitals often changes a share by 10 to 60% of itself, and typically moves a centre by 0.1 eV, or by 0.3 for an early metal's d and 0.7 for a metal's p."}, "notes": ["Our DFT code projects the states on free atoms' orbitals, made orthogonal by Löwdin's method, and our own script averages over energy, so counts and shares are approximate.", "A shell's centre is the mean energy of the middle 80% of its filled states, over all its element's atoms, and its marks are the means around their 10% and 90% points. Its count includes its share of the bonds, so a formally empty shell has one too.", "Energies are from the valence-band top, and states are counted down to −12 eV, or −17 for K 3p. A shell may have gaps between its marks, so its centre is a mean and needn't be a level. Weight in a distant band can pull a mark far out, and the centre too.", "The shares of the highest filled and the lowest empty state are means over any states that are degenerate with them. Those within 0.3 eV can differ, since a flatter band nearby can outweigh that state.", "The rest of the states lies in shells that aren't named, such as most elements' outer s, or in no orbital, as between the atoms. Most metals' empty p shells aren't projected on, so their neighbours' counts and shares take in part of that weight.", "The d shell of La is wide enough to take in part of the neighbours' states, so its weight in the filled states can be too high.", "The f shell of La is empty in the free atom, so its count is mixed in from other states, and its weight in the filled states depends much on the projection.", "r²SCAN puts the empty f levels of La too low, so their share of the lowest empty states can be too high.", "The remaining notes are on the crystal's structure and ground state.", "The gap in r²SCAN is typically 20 to 30% too narrow, by our tests."], "caution": "Some of these results are doubtful; see the notes after them.", "values": {"filled_shells": {"K 3p": {"electrons_per_atom": 6.0, "centre_eV": -10.75, "lower_mark_eV": -10.8, "upper_mark_eV": -10.7}, "La 5d": {"electrons_per_atom": 1.0, "centre_eV": -3.49, "lower_mark_eV": -5.8, "upper_mark_eV": -1.0}, "La 4f": {"electrons_per_atom": 0.2, "centre_eV": -2.22, "lower_mark_eV": -5.2, "upper_mark_eV": -0.5}, "P 3p": {"electrons_per_atom": 1.1, "centre_eV": -5.55, "lower_mark_eV": -10.1, "upper_mark_eV": -1.9}, "O 2p": {"electrons_per_atom": 5.0, "centre_eV": -2.71, "lower_mark_eV": -6.9, "upper_mark_eV": -0.5}}, "shares_within_0.3_eV_of_the_valence_band_top_percent": {"O 2p": 97, "P 3p": 1, "the rest": 2}, "shares_within_0.3_eV_of_the_conduction_band_bottom_percent": {"La 4f": 97, "La 5d": 1, "O 2p": 1, "the rest": 1}, "shares_of_the_highest_filled_state_percent": {"O 2p": 97, "P 3p": 1, "the rest": 2}, "shares_of_the_lowest_empty_state_percent": {"La 4f": 97, "the rest": 2}}, "structure": {"cell": {"a": 7.335, "b": 8.585, "c": 8.104, "beta": 92.06}, "sites": [["K", "2a", 0.2298, 0.0104, 0.2798], ["La", "2a", 0.2661, 0.693, 0.758], ["P", "2a", 0.0674, 0.0705, 0.899], ["P", "2a", 0.1236, 0.4397, 0.3954], ["P", "2a", 0.3969, 0.2686, 0.8922], ["P", "2a", 0.4979, 0.0457, 0.6195], ["O", "2a", 0.0413, 0.2869, 0.3491], ["O", "2a", 0.0468, 0.5727, 0.2724], ["O", "2a", 0.0582, 0.6045, 0.9649], ["O", "2a", 0.1091, 0.4982, 0.5672], ["O", "2a", 0.1855, 0.9311, 0.9248], ["O", "2a", 0.1873, 0.2224, 0.8641], ["O", "2a", 0.3326, 0.4323, 0.3467], ["O", "2a", 0.3299, 0.9481, 0.6113], ["O", "2a", 0.4186, 0.4266, 0.8206], ["O", "2a", 0.4556, 0.2387, 0.0676], ["O", "2a", 0.4708, 0.6475, 0.5258], ["O", "2a", 0.491, 0.6456, 0.2144]], "relaxed_in": "r²SCAN", "starting_structure": "a calculated one from the Materials Project"}, "ground_state": {"method": "r²SCAN", "program": "our DFT code", "energy_above_hull_meV_per_atom": 0, "magnetic_order": "none"}, "notes_on_the_results": {"notes": ["What a shell has below the lowest energy that is counted, as in the 2s bands of N, O and F, is left out, so its count can be short. That limit may run through a band here, so the marks and centres of P 3p may depend on it.", "The highest energy at which K 3p holds most of the states is −10.62 eV, with no empty range between that and the next filled states."]}, "run_times": {"this_property": ["Our DFT code, r²SCAN single point with density of states (36 atoms, 36 k-points, 392-point k-mesh for the density of states): 2.5 min on 16 vCPUs (AMD EPYC)."]}}